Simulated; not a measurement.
{"formula": "Y2Pd3Al5", "space_group": "Ibam", "property": "relaxed structure and formation energy", "method": {"name": "r²SCAN", "program": "dft", "known_error": "On alloys and other crystals with few anions or none in our tests, it missed measured formation enthalpies by 0.05 eV per atom and volumes by 1.5% on average. Its competing phases and elements may have used any of our builds. Put on one zero, their energies agreed within 0.13 meV per atom in nine of ten, but about one magnetic run in fifty ended in another state."}, "notes": ["A learned potential took the relaxation's first steps, and DFT finished it. No distortion of lower symmetry was looked for, except any that an order of spins or orbitals brings, so the crystal may be unstable against one.", "The hull is built from a list of measured and predicted phases of these elements, in the same method. Most of those were relaxed by a learned potential and then loosely by DFT, which in a few left the potential's cell as it was.", "In our tests the cohesive energies of 22 transition metals missed by 0.4 eV per atom on average, and a compound carries its elements' errors in proportion.", "The states at the Fermi level are averaged over about 0.1 eV.", "A label such as Pd1 counts that element's sites, in the structure's order.", "The formation energy is relative to hcp Y (ferromagnetic in r²SCAN, unlike the real metal; the moments lower that metal by about 40 meV per Y atom), fcc Pd (ferromagnetic in r²SCAN, unlike the real metal; the moments lower that metal by about 10 meV per Pd atom) and fcc Al.", "Our list of phases has no other structure of this formula, so none was compared."], "structure": {"cell": {"a": 10.222, "b": 12.674, "c": 5.684}, "sites": [["Y", "8j", 0.2225, 0.3547, 0], ["Pd", "4a", 0, 0, 0.25], ["Pd", "8j", 0.0953, 0.6431, 0], ["Al", "4b", 0.5, 0, 0.25], ["Al", "8g", 0, 0.2091, 0.25], ["Al", "8j", 0.17, 0.0923, 0]], "relaxed_in": "r²SCAN", "before_relaxation": {"source": "a calculated one from the Alexandria database", "space_group": "Ibam", "cell": {"a": 10.257, "b": 12.76, "c": 5.714}, "sites": [["Y", "8j", 0.2224, 0.3544, 0], ["Pd", "4a", 0, 0, 0.25], ["Pd", "8j", 0.0943, 0.6442, 0], ["Al", "4b", 0.5, 0, 0.25], ["Al", "8g", 0, 0.2079, 0.25], ["Al", "8j", 0.1716, 0.091, 0]]}}, "values": {"formation_energy_eV_per_atom": -0.834, "energy_above_hull_meV_per_atom": 42, "cohesive_energy_eV_per_atom": 4.68, "band_gap_eV": 0.0, "states_at_fermi_level_per_eV_per_atom": 0.39, "unenhanced_sommerfeld_coefficient_mJ_per_K2_per_mol_of_atoms": 0.91, "density_g_per_cm3": 5.7, "volume_Å3_per_atom": 18.41, "magnetic_order": "none", "dimensions_of_bonding": 3, "is_polar": false, "nearest_neighbours_Å": {"Pd–Al": 2.48, "Y–Al": 3.12}, "neighbours": {"Y": "10 Al at 3.12 to 3.37 Å and 4 Pd (2 at 3.13, 1 at 3.25 and 1 at 3.26 Å)", "Pd1": "6 Al (4 at 2.53 and 2 at 2.65 Å) and 2 Pd at 2.84 Å", "Pd2": "5 Al (1 at 2.48, 2 at 2.50 and 2 at 2.55 Å) and 4 Y (2 at 3.13, 1 at 3.25 and 1 at 3.26 Å)", "Al1": "4 Pd at 2.50 Å, 2 Al at 2.84 Å and 4 Y at 3.25 Å", "Al2": "3 Pd (2 at 2.55 and 1 at 2.65 Å), 4 Al (2 at 2.69 and 2 at 2.84 Å) and 4 Y (2 at 3.26 and 2 at 3.27 Å)", "Al3": "3 Pd (1 at 2.48 and 2 at 2.53 Å), 2 Al at 2.69 Å and 4 Y (2 at 3.12, 1 at 3.21 and 1 at 3.37 Å)"}, "shortest_distances_of_other_pairs_Å": {"Y–Y": 3.93}, "lowest_mixture_of_other_formulas": [{"formula": "YPd2Al3", "space_group": "P6/mmm", "share_of_atoms": 0.6, "formation_energy_eV_per_atom": -0.902, "structure_is_by_analogy": true}, {"formula": "YPdAl2", "space_group": "Cmcm", "share_of_atoms": 0.4, "formation_energy_eV_per_atom": -0.837, "structure_is_by_analogy": true}], "energy_above_that_mixture_meV_per_atom": 42}, "notes_on_the_results": {"notes": ["The relaxed crystal is itself among the listed phases, one from Alexandria.", "No lower state came from starting with parallel spins."]}, "run_times": {"relaxation_and_ground_state": ["The learned potential PET-MAD, first guess at the structure, which DFT may not use (20 atoms): 17 s on 4 vCPUs (AMD EPYC).", "r²SCAN single point, 5 runs (20 atoms): from 14 s (96 k-points, light settings) to 31 s (96 k-points, spin-polarised, light settings) on 4 vCPUs (Intel Xeon 6975P-C), summing to 2.1 min.", "r²SCAN relaxation (20 atoms, 135 k-points, 5 steps): 31 s on 4 vCPUs (AMD EPYC 9R45).", "r²SCAN single point with band energies (20 atoms, 135 k-points, bands at 122 k-points): 1.7 min on 4 vCPUs (Intel Xeon Platinum 8488C).", "Together these used 19 vCPU-minutes."]}}